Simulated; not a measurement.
{"formula": "V3IrPt2", "space_group": "Imma", "property": "electric field gradients and quadrupole couplings", "method": {"name": "r²SCAN", "program": "dft", "known_error": "These runs use the DFT code's usual PAW data, as the ground state did."}, "notes": ["The gradients are for atoms at rest. Vzz is the tensor's principal value of largest size. A coupling is the size of eQVzz/h, for the isotope's tabulated quadrupole moment Q (Stone, IAEA, INDC(NDS)-0833, 2021). A site's number counts its element's sites in the structure's order.", "Spin–orbit coupling is left out, which can move the gradients at and beside Ir and Pt. In our tests it moved some heavy elements' by next to nothing, and Bi's in Bi₂Se₃ by over half.", "The gradients are those of the magnetic state, whose order, uneven filling of the orbitals or slight distortion can give a site a gradient or an asymmetry that the structure's symmetry forbids. Where it makes a site's atoms differ, the largest is given. An NQR line leaves out the hyperfine field of that order, which would split it.", "The remaining notes are on the crystal's structure and ground state.", "r²SCAN can give a metal moments that are too large, or that the real one lacks, and can choose the wrong order."], "caution": "Some of these results are doubtful; see the notes after them.", "values": {"sites": {"V1": {"Vzz_1e21_V_per_m2": 0.95, "asymmetry": 0.09, "isotope": "51V", "quadrupole_coupling_size_MHz": 1.2, "highest_NQR_line_MHz": 0.257}, "V2": {"Vzz_1e21_V_per_m2": 1.43, "asymmetry": 0.16, "isotope": "51V", "quadrupole_coupling_size_MHz": 1.8, "highest_NQR_line_MHz": 0.384}, "Ir": {"Vzz_1e21_V_per_m2": -1.4, "asymmetry": 0.57, "Vzz_axis": "along a", "isotope": "191Ir", "quadrupole_coupling_size_MHz": 27.5, "highest_NQR_line_MHz": 14.5}, "Pt1": {"Vzz_1e21_V_per_m2": null}, "Pt2": {"Vzz_1e21_V_per_m2": -2.37, "asymmetry": 0.1}}}, "structure": {"cell": {"a": 3.843, "b": 7.59, "c": 11.521}, "sites": [["V", "4a", 0, 0, 0], ["V", "8h", 0, 0.0075, 0.3314], ["Ir", "4e", 0, 0.25, 0.1657], ["Pt", "4e", 0, 0.25, 0.5021], ["Pt", "4e", 0, 0.25, 0.8322]], "relaxed_in": "r²SCAN", "starting_structure": "a calculated one from the Alexandria database"}, "ground_state": {"method": "r²SCAN", "program": "dft", "energy_above_hull_meV_per_atom": 32, "magnetic_order": "ferrimagnetic", "kind_of_order_is_decided_in_this_method": false}, "notes_on_the_results": {"notes": ["In 10²¹ V/m², Vzz comes out as +0.23 (asymmetry 0.58) at Pt1. That isn't given as a value, since it changes much with the k-points.", "At Ir, a coarser mesh of k-points changes the gradient by 11%.", "By Löwdin's projections in the DFT code, Ir's d orbitals hold 7.94 electrons, and dxy + dx²−y² − (dxz + dyz)/2 − dz² is 0.00, with z along the axis of Vzz. These counts move charge from anions to cations, so they compare only between sites with like neighbours, and to about 0.03 electron. A positive imbalance makes Vzz more positive, but uneven p orbitals, which aren't counted, often outweigh it.", "The gradient at Pt2 is what is left of large parts that cancel.", "The gradient at Ir is less sure than the known error says.", "At V1, V2 and Pt2, a coarser mesh of k-points may change the gradient by up to a quarter, or by 0.04 × 10²¹ V/m² where it is small.", "We haven't compared a gradient at Pt2 with measurement, so the known error doesn't cover it."]}, "run_times": {"this_property": ["r²SCAN single point with electric field gradients (12 atoms, 1,152 k-points, spin-polarised): 2.5 min on 16 vCPUs (Intel Xeon).", "r²SCAN single point with electric field gradients on a coarser k-mesh as a check (12 atoms, 540 k-points, spin-polarised): 6.2 min on 4 vCPUs (Intel Xeon).", "r²SCAN single point (12 atoms, 540 k-points, spin-polarised): 44 s on 16 vCPUs (AMD EPYC).", "Together these used 76 vCPU-minutes."]}}